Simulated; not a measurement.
{"guest": "Nb", "face": "ZrSi₂(021)", "about": "Nb in place of Si, from the face inwards. That bears on whether it gathers at the face of a growing film of ZrSi2, or is buried in it. The face was cut from the crystal with a = 3.70, b = 14.79, c = 3.67 Å, with Si outermost.", "method": "Plane-wave PAW DFT in VASP 6.6.1, with its usual datasets at 450 eV. rev-vdW-DF2 made the structures, from the proposals of the learned potential PET-MAD. RPBE, BEEF-vdW and r²SCAN+rVV10 are single points on those, with all lengths scaled to each one's own lattice. The face is an ideal one, in a small cell with no other defect, and energies are electronic unless they say otherwise. The slab is Zr16Si32, 12.2 Å thick with its lowest 16 atoms held, in a cell of 0.61 nm² by 25.7 Å. Its k-mesh is 3×3 for structures and 4×5 shifted for energies, which are extrapolated from a Gaussian smearing of 0.2 eV, and have a dipole correction. The slab's runs have no spin, and each state was tested for a magnet from one start in rev-vdW-DF2. Against rev-vdW-DF2's, lengths are +0.7% in RPBE, +0.0% in BEEF-vdW, -0.2% in r²SCAN+rVV10. The guest is counted from solid Nb, and the atom that it replaces from solid Si, which needn't be in equilibrium with this compound.", "search": "One Si atom was replaced in each of 4 of its planes, which belong to 2 unlike sublattices. Energies are compared within each. At each site, PET-MAD relaxed 32 starts up to 1.5 Å off the site, and DFT the lowest one or two that stayed within 2.4 Å of it and left the other atoms on theirs. Any structure in which whole planes of the film had slid was set aside, even if lower, since these values are for the unfaulted film. The guest may be lower between the atoms, on top of the face, or where a neighbour has filled the site, none of which is sought here, and nor is any barrier.", "known_errors": ["Our check against measurements, mostly quoted ones, had only lone atoms in pure metals, with no halogen and only two on a lattice site. It added the interstitials' zero-point energies. For the deepest H's energy against the enthalpy of solution in the bulk, in 14 cases (H), rev-vdW-DF2 was off by a mean 0.11 eV (24% of their mean size), and by 21% in the changes between them, which met our mark. The first figure is 42% in RPBE, 52% in BEEF-vdW and 23% in r²SCAN+rVV10. For the face's state against the deepest, beside the enthalpy of segregation, in 15 cases (C, S, Si and H), rev-vdW-DF2 was off by a mean 0.29 eV (23% of their mean size), and by 56% in the changes between them, which missed our mark. The first figure is 25% in RPBE, 25% in BEEF-vdW and 30% in r²SCAN+rVV10. Those on a lattice site were off by 0.70 eV (50%) and 0.75 eV (79%), against measurements that we had marked beforehand as weak.", "In random samples, the differences between a case's states and tops moved by a mean 0.01 eV (1% of their mean size) and at most 0.10 eV, in 174 cases, with two more k-points each way in rev-vdW-DF2. Lone atoms' formation energies then moved by a mean 0.01 eV (1% of their mean size) and at most 0.14 eV, in 171 cases. The Bader charges' grid wasn't tested.", "Our DFT code, a second code with its own datasets, differed on the energies between states and tops by a mean 0.02 eV (1% of their mean size) and at most 0.14 eV, in 122 cases, and in r²SCAN+rVV10 by a mean 0.02 eV (1% of their mean size) and at most 0.15 eV, in 122 cases. It didn't repeat the formation energies.", "On lattice sites, a larger slab moved those differences in rev-vdW-DF2 by a mean 0.11 eV (13% of their mean size) and at most 0.53 eV, in 18 cases, and the formation energies by a mean 0.09 eV (5% of their mean size) and at most 0.59 eV, in 20 cases.", "Between the atoms, a larger slab moved those differences in rev-vdW-DF2 by a mean 0.08 eV (4% of their mean size) and at most 0.37 eV, in 9 cases, and the formation energies by a mean 0.05 eV (4% of their mean size) and at most 0.20 eV, in 9 cases.", "With three times the starts, on the same potential, 1 of 119 states and 1 of 15 tops were new or over 0.05 eV lower."], "sites": [{"site_under_the_outermost_atoms_Å": 0.0, "sublattice": "A", "the_guest_lies": "in the site", "formation_energy_eV": {"rev-vdW-DF2": 2.39, "RPBE": 2.28, "BEEF-vdW": 2.27, "r²SCAN+rVV10": 2.46, "range": "0.19 eV, 8% of their mean size", "signs": "agree"}, "energy_over_that_at_5.6_Å_eV": {"rev-vdW-DF2": 0.66, "RPBE": 0.67, "BEEF-vdW": 0.63, "r²SCAN+rVV10": 0.82, "range": "0.19 eV, 27% of their mean size", "signs": "agree"}, "in_rev-vdW-DF2": {"move_off_the_site_Å": 0.3, "height_over_the_clean_face's_outermost_atoms_Å": 0.26, "nearest_neighbours_Å": {"Si": [2.52], "Zr": [2.92, 2.92, 2.95, 2.95]}, "bader_charge_e": -0.07, "largest_move_of_a_film_atom_Å": 0.12, "it_and_its_neighbours_Å": "Nb 0.00 0.00 0.26; Si -0.29 -0.07 -2.24; Zr 1.96 -1.46 -1.32; Zr 1.16 2.15 -1.33; Zr -2.27 1.34 -1.05; Zr -1.46 -2.20 -1.06"}}, {"site_under_the_outermost_atoms_Å": 0.4, "sublattice": "B", "the_guest_lies": "beside or over the vacancy, rather than in it", "formation_energy_eV": {"rev-vdW-DF2": 2.33, "RPBE": 2.17, "BEEF-vdW": 2.21, "r²SCAN+rVV10": 2.34, "range": "0.17 eV, 8% of their mean size", "signs": "agree"}, "energy_over_that_at_5.3_Å_eV": {"rev-vdW-DF2": -0.24, "RPBE": -0.24, "BEEF-vdW": -0.29, "r²SCAN+rVV10": -0.27, "range": "0.05 eV, 19% of their mean size", "signs": "agree"}, "in_rev-vdW-DF2": {"move_off_the_site_Å": 0.96, "height_over_the_clean_face's_outermost_atoms_Å": 0.02, "nearest_neighbours_Å": {"Si": [2.46, 2.67], "Zr": [2.75, 2.93]}, "bader_charge_e": 0.26, "largest_move_of_a_film_atom_Å": 0.35, "it_and_its_neighbours_Å": "Nb 0.00 0.00 0.02; Si 0.85 -0.78 -2.15; Si 0.43 -2.62 -0.29; Zr -1.90 -1.46 -1.32; Zr 2.34 1.37 -1.10"}}, {"site_under_the_outermost_atoms_Å": 5.3, "sublattice": "B", "the_guest_lies": "beside or over the vacancy, rather than in it", "formation_energy_eV": {"rev-vdW-DF2": 2.57, "RPBE": 2.41, "BEEF-vdW": 2.5, "r²SCAN+rVV10": 2.61, "range": "0.20 eV, 8% of their mean size", "signs": "agree"}, "in_rev-vdW-DF2": {"move_off_the_site_Å": 0.9, "height_over_the_clean_face's_outermost_atoms_Å": -4.39, "nearest_neighbours_Å": {"Si": [2.46, 2.46, 2.65, 2.98], "Zr": [2.75, 2.75, 2.99]}, "bader_charge_e": 0.35, "largest_move_of_a_film_atom_Å": 0.3, "it_and_its_neighbours_Å": "Nb 0.00 0.00 -4.39; Si -0.64 -2.27 -3.69; Si -1.53 1.80 -3.71; Si 1.72 0.40 -2.42; Zr 1.37 2.38 -4.34; Zr 2.27 -1.54 -4.34; Si -1.78 -0.38 -2.03; Zr -2.91 -0.63 -4.66"}}, {"site_under_the_outermost_atoms_Å": 5.6, "sublattice": "A", "the_guest_lies": "beside or over the vacancy, rather than in it", "formation_energy_eV": {"rev-vdW-DF2": 1.72, "RPBE": 1.61, "BEEF-vdW": 1.64, "r²SCAN+rVV10": 1.65, "range": "0.11 eV, 7% of their mean size", "signs": "agree"}, "in_rev-vdW-DF2": {"move_off_the_site_Å": 0.86, "height_over_the_clean_face's_outermost_atoms_Å": -5.91, "nearest_neighbours_Å": {"Si": [2.72, 2.73, 2.81, 2.82, 2.85, 2.88], "Zr": [2.77, 2.77, 2.78, 2.78]}, "bader_charge_e": 0.32, "largest_move_of_a_film_atom_Å": 0.42, "it_and_its_neighbours_Å": "Nb 0.00 0.00 -5.91; Si 1.04 0.23 -3.41; Si 2.59 0.58 -6.58; Zr 0.47 2.09 -7.67; Zr 1.32 -1.69 -7.67; Zr -1.31 1.70 -4.13; Zr -0.46 -2.10 -4.14; Si -2.23 1.41 -6.88; Si -1.41 -2.23 -6.89; Si -2.69 -0.60 -5.19; Si -0.99 -0.23 -8.60"}}], "doubts": ["Some of these results are doubtful; see the notes after them."], "notes_on_the_results": {"doubts": ["The state at 0.4 Å isn't the lowest that was found. A structure with one of the film's atoms moved by over 1.5 Å lies 0.58 eV lower, in rev-vdW-DF2 on the structures' mesh, and such structures weren't sought for themselves."]}, "run_times": ["rev-vdW-DF2 single points on a crystal at several volumes in VASP, 3 runs (1 to 6 atoms): 382 to 877 s each on 16 vCPUs (AMD EPYC).", "RPBE single points on a crystal at several volumes in VASP, 3 runs (1 to 6 atoms): 23 to 248 s each on 16 vCPUs (AMD EPYC, Intel Xeon).", "BEEF-vdW single points on a crystal at several volumes in VASP, 3 runs (1 to 6 atoms): 380 to 932 s each on 16 vCPUs (AMD EPYC, Intel Xeon).", "r²SCAN+rVV10 single points on a crystal at several volumes in VASP, 3 runs (1 to 6 atoms): 96 to 2,069 s each on 16 vCPUs (AMD EPYC).", "a search with the learned potential PET-MAD, 5 runs (48 atoms): 36 to 83 s each on 16 vCPUs (AMD EPYC).", "rev-vdW-DF2 relaxation of a slab in VASP, with the learned potential PET-MAD choosing the steps, 9 runs (48 atoms): 374 to 3,444 s each on 16 vCPUs (AMD EPYC, Intel Xeon).", "rev-vdW-DF2 single point on a slab in VASP, with Bader's charges by critic2, 6 runs (48 atoms): 431 to 595 s each on 16 vCPUs (AMD EPYC, Intel Xeon).", "RPBE, BEEF-vdW and r²SCAN+rVV10 single points on a slab in VASP, 5 runs (48 atoms): 1,363 to 2,222 s each on 16 vCPUs (AMD EPYC, Intel Xeon).", "rev-vdW-DF2 test for spin in VASP, 5 runs (48 atoms): 939 to 1,512 s each on 16 vCPUs (AMD EPYC)."]}